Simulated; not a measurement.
{"material": "P6₃/mmc CaIn₂P₂(10-10) on P4₂/ncm AuBr(001)", "family": "junctions of semiconductors and insulators", "design": {"substrate": "AuBr", "film": "CaIn2P2", "fit": 1}, "method": "One abrupt interface between two stoichiometric slabs in vacuum, at 0 K, with the film strained to the substrate. Indices are on the axes of each space group's standard setting. Each crystal was relaxed beforehand in r²SCAN+rVV10 in VASP. The learned potential PET-MAD ranked its faces and endings, and with D3 chose the arrangement, and but for magnetic metals and some other magnets set the film's thinning and inner displacements and each slab's far face, which DFT holds as they are. r²SCAN+rVV10 in our DFT code (PAW, 480 eV, dipole correction) relaxed up to 6 Å on each side of the interface, and the same atoms of each slab alone, for up to three pairs of endings. The values are those of the pair with the highest work of separation less the cost of its two cuts, which is the potential's less what the bare slabs gain in DFT. Band edges are those of the unstrained bulk crystals in HSE06, plus any spin–orbit shift from r²SCAN in VASP, lined up by the atoms' potentials in each slab's middle, and followed to the interface along any field there.", "check_against_measurements": {"summary": "The valence offsets were compared with published measurements on 103 pairs, whatever face was measured, and the conduction offsets on 40, many of them derived from measured gaps. They were 0.91 and 0.93 eV off (root mean square). Half of the valence offsets were within 0.38 eV, but 19 missed by over 1 eV, and the worst by 3.9 eV. Sorted afterwards, those with a face that is said to be made neutral by a partly filled plane, or with a warning of a field, did no better than predicting no change, and those with a gap of over 6 eV were about 1.2 eV off. The work and the dipole are unchecked. About a fifth of the library was added after this comparison: most of its magnets, ordered alloys and semimetals, every crystal of over 24 atoms, and those with Pr, Nd or a noble gas.", "properties": {"valence offset": {"bar": "missed, with a mean error in a change of 0.92 eV, against a bar of 0.35 and 1.76 for predicting no change", "least_change_taken_as_resolved": "0.95 eV"}, "conduction offset": {"bar": "missed, with a mean error in a change of 0.70 eV, against a bar of 0.35 and 1.42 for predicting no change", "least_change_taken_as_resolved": "0.95 eV"}}}, "warnings": ["Nothing tests how far the two crystals would react in time, or whether this interface could be grown. Other faces, endings or oxygen contents can give very different values."], "caution": "Some of these results are doubtful; see the notes after them.", "substrate": {"formula": "AuBr", "space_group": "P4_2/ncm", "lattice_lengths_A": [4.184, 4.184, 12.564], "face": "(001)", "cells_in_the_ending": 1, "outer_planes_before_relaxing": "Br, Au₂ at 2.0 Å", "on_the_relaxed_bare_face": "each element's outermost atom lies at a depth of 0.0 Å for Br and 2.0 Å for Au", "hse06_gap_eV": 2.5, "r2scan_rvv10_gap_without_spin_orbit_coupling_eV": 1.82, "spin_orbit_coupling_included": true, "bare_ionisation_energy_eV": 5.8, "bare_electron_affinity_eV": 3.3}, "film": {"formula": "CaIn2P2", "space_group": "P6_3/mmc", "lattice_lengths_A": [4.036, 4.036, 17.422], "face": "(10-10)", "cells_in_the_ending": 1, "outer_planes_before_relaxing": "In₂, P₂ at 1.2 Å, Ca₂ at 2.3 Å", "on_the_relaxed_bare_face": "each element's outermost atom lies at a depth of 0.0 Å for In, 0.6 Å for P and 1.9 Å for Ca", "note": "The lattice lengths are the unstrained crystal's, and the bare levels the strained film's.", "hse06_gap_eV": 1.14, "r2scan_rvv10_gap_without_spin_orbit_coupling_eV": 0.86, "spin_orbit_coupling_included": true, "bare_ionisation_energy_eV": 3.5, "bare_electron_affinity_eV": 2.36}, "fit": "1 cell of CaIn₂P₂(10-10) on 4 of AuBr(001), with [1-210] along [100], in 70.0 Å² and 118 atoms; the film is strained by +3.7% and −4.0% in the plane and +0.1% along its normal", "values": {"valence_offset_eV": 1.88, "conduction_offset_eV": 0.52, "work_of_separation_J_per_m2": 0.21, "shortest_distance_across_A": 2.89, "interface_dipole_eV": -0.42, "alignment": "staggered (type II), with the lower conduction edge in AuBr and the higher valence edge in CaIn₂P₂"}, "standard_errors": {}, "definitions": {"valence_offset_eV": "The film's valence edge less the substrate's.", "conduction_offset_eV": "The film's conduction edge less the substrate's.", "work_of_separation_J_per_m2": "The energy to part the interface into two relaxed slabs, with the film still strained.", "shortest_distance_across_A": "The shortest distance between an atom of the substrate and one of the film.", "interface_dipole_eV": "How far joining raises the film's levels against the substrate's, from where a common vacuum level puts them."}, "search": ["the learned potential PET-MAD, with D3's dispersion, relaxed 32 placings, and has a work of separation of 0.34 J/m² for this one", "AuBr ends, before relaxing and in one cell of its face, in Br, Au₂ at 2.0 Å", "CaIn₂P₂ ends, before relaxing and in one cell of its face, in In₂, P₂ at 1.2 Å, Ca₂ at 2.3 Å"], "other_endings": [], "bonding": "shortest distance across 2.89 Å (In–Br, the film's atom first); contacts within 1.17 times their covalent radii and 0.7 Å of both atoms' shortest: In–Br 1.4 per nm² at 2.89 Å", "structure": {"cell_A": [[4.184, 0.0, 0.0], [0.0, 16.735, 0.0], [0.0, 0.0, 57.6]], "symbols": "Br Au Au Br Br Au Au Br Br Au Au Br Br Au Au Br Br Au Au Br Br Au Au Br Br Au Au Br Br Au Au Br Br Au Au Br Br Au Au Br Br Au Au Br Br Au Au Br In In P P Ca Ca In In P P In In P P Ca Ca In In P P In In P P Ca Ca In In P P In In P P Ca Ca In In P P In In P P Ca Ca In In P P In In P P Ca Ca In In P P In In P P Ca Ca P P In In", "substrate_atoms": 48, "positions_from_the_learned_potential_A": [[0.0, 2.09, 6.83], [1.05, 1.04, 8.83], [3.14, 3.13, 8.83], [2.09, 16.73, 10.81], [0.0, 2.09, 13.11], [3.14, 1.05, 15.1], [1.05, 3.14, 15.1], [2.09, 0.0, 17.09], [4.1, 2.17, 19.37], [1.04, 1.07, 21.27], [3.13, 3.18, 21.43], [2.23, 0.14, 23.3], [0.0, 6.27, 6.83], [1.05, 5.22, 8.83], [3.14, 7.31, 8.83], [2.09, 4.18, 10.81], [0.0, 6.28, 13.11], [3.14, 5.23, 15.1], [1.05, 7.32, 15.1], [2.09, 4.18, 17.09], [4.17, 6.3, 19.57], [1.05, 5.25, 21.55], [3.14, 7.38, 21.55], [2.11, 4.14, 23.51], [0.0, 10.46, 6.83], [1.05, 9.41, 8.83], [3.14, 11.5, 8.83], [2.09, 8.36, 10.81], [0.0, 10.46, 13.11], [3.14, 9.41, 15.1], [1.05, 11.5, 15.1], [2.09, 8.37, 17.09], [0.1, 10.35, 19.31], [1.08, 9.44, 21.42], [3.16, 11.5, 21.19], [2.08, 8.53, 23.52], [0.0, 14.64, 6.83], [1.05, 13.59, 8.83], [3.14, 15.68, 8.83], [2.09, 12.54, 10.81], [0.0, 14.64, 13.11], [3.14, 13.6, 15.1], [1.05, 15.69, 15.1], [2.09, 12.55, 17.09], [4.16, 14.63, 19.27], [1.07, 13.61, 21.23], [3.13, 15.73, 21.23], [2.25, 12.68, 23.24], [1.45, 4.68, 50.74], [1.46, 7.46, 50.77], [3.55, 8.75, 50.05], [3.54, 3.39, 50.04], [1.45, 1.68, 48.7], [1.45, 10.44, 48.71], [3.55, 4.68, 47.65], [3.55, 7.45, 47.66], [3.54, 11.97, 47.66], [3.55, 0.15, 47.66], [1.46, 15.79, 46.56], [1.45, 13.08, 46.55], [1.46, 8.52, 46.5], [1.45, 3.6, 46.5], [3.55, 1.81, 45.34], [3.55, 10.3, 45.34], [1.45, 4.7, 44.12], [1.46, 7.41, 44.13], [1.46, 11.94, 44.15], [1.46, 0.18, 44.16], [3.56, 15.78, 43.01], [3.54, 13.07, 43.0], [3.55, 8.55, 42.98], [3.55, 3.57, 42.98], [1.46, 1.87, 41.82], [1.46, 10.24, 41.82], [3.55, 4.7, 40.63], [3.55, 7.41, 40.63], [3.55, 11.94, 40.65], [3.55, 0.18, 40.66], [1.46, 15.78, 39.51], [1.45, 13.07, 39.51], [1.46, 8.55, 39.48], [1.45, 3.57, 39.48], [3.55, 1.87, 38.32], [3.55, 10.24, 38.32], [1.45, 4.7, 37.13], [1.46, 7.41, 37.13], [1.46, 11.94, 37.16], [1.46, 0.18, 37.16], [3.56, 15.78, 36.02], [3.54, 13.07, 36.01], [3.55, 8.55, 35.99], [3.55, 3.57, 35.98], [1.46, 1.87, 34.82], [1.46, 10.24, 34.82], [3.55, 4.7, 33.63], [3.55, 7.41, 33.63], [3.55, 11.94, 33.66], [3.55, 0.18, 33.66], [1.46, 15.78, 32.52], [1.45, 13.07, 32.51], [1.46, 8.55, 32.49], [1.45, 3.57, 32.48], [3.55, 1.93, 31.29], [3.55, 10.19, 31.28], [1.45, 4.71, 30.08], [1.45, 7.43, 30.07], [1.46, 11.95, 30.15], [1.46, 0.17, 30.16], [3.56, 15.82, 29.01], [3.55, 13.05, 29.03], [3.54, 8.51, 28.97], [3.54, 3.61, 28.98], [1.45, 2.09, 27.87], [1.43, 10.02, 27.86], [3.5, 11.8, 26.67], [3.54, 0.34, 26.68], [1.44, 15.83, 25.87], [1.39, 13.07, 25.94]], "relaxed_positions_A": [[0.0, 2.09, 6.83], [1.05, 1.04, 8.83], [3.14, 3.13, 8.83], [2.09, 16.73, 10.81], [0.0, 2.09, 13.11], [3.14, 1.05, 15.1], [1.05, 3.14, 15.1], [2.09, 0.0, 17.09], [4.13, 2.15, 19.39], [1.07, 1.03, 21.29], [3.14, 3.16, 21.42], [2.23, 0.08, 23.29], [0.0, 6.27, 6.83], [1.05, 5.22, 8.83], [3.14, 7.31, 8.83], [2.09, 4.18, 10.81], [0.0, 6.28, 13.11], [3.14, 5.23, 15.1], [1.05, 7.32, 15.1], [2.09, 4.18, 17.09], [4.17, 6.29, 19.54], [1.06, 5.26, 21.51], [3.14, 7.4, 21.5], [2.15, 4.18, 23.46], [0.0, 10.46, 6.83], [1.05, 9.41, 8.83], [3.14, 11.5, 8.83], [2.09, 8.36, 10.81], [0.0, 10.46, 13.11], [3.14, 9.41, 15.1], [1.05, 11.5, 15.1], [2.09, 8.37, 17.09], [0.11, 10.36, 19.27], [1.08, 9.5, 21.37], [3.14, 11.57, 21.14], [2.09, 8.54, 23.44], [0.0, 14.64, 6.83], [1.05, 13.59, 8.83], [3.14, 15.68, 8.83], [2.09, 12.54, 10.81], [0.0, 14.64, 13.11], [3.14, 13.6, 15.1], [1.05, 15.69, 15.1], [2.09, 12.55, 17.09], [4.2, 14.66, 19.21], [1.07, 13.6, 21.19], [3.14, 15.69, 21.22], [2.14, 12.66, 23.25], [1.43, 4.69, 50.79], [1.44, 7.47, 50.82], [3.53, 8.75, 50.1], [3.52, 3.4, 50.09], [1.43, 1.69, 48.75], [1.43, 10.45, 48.76], [3.52, 4.69, 47.7], [3.53, 7.46, 47.71], [3.52, 11.98, 47.7], [3.53, 0.16, 47.71], [1.43, 15.79, 46.61], [1.43, 13.09, 46.6], [1.44, 8.53, 46.55], [1.43, 3.61, 46.55], [3.53, 1.82, 45.39], [3.53, 10.31, 45.39], [1.43, 4.71, 44.17], [1.44, 7.42, 44.18], [1.43, 11.95, 44.2], [1.44, 0.19, 44.2], [3.53, 15.79, 43.06], [3.52, 13.08, 43.05], [3.53, 8.56, 43.03], [3.52, 3.58, 43.03], [1.44, 1.88, 41.87], [1.44, 10.25, 41.87], [3.52, 4.71, 40.68], [3.53, 7.42, 40.68], [3.53, 11.95, 40.7], [3.53, 0.19, 40.71], [1.44, 15.79, 39.56], [1.43, 13.08, 39.56], [1.44, 8.56, 39.53], [1.43, 3.58, 39.53], [3.53, 1.88, 38.37], [3.53, 10.25, 38.37], [1.43, 4.71, 37.18], [1.44, 7.42, 37.18], [1.43, 11.95, 37.21], [1.44, 0.19, 37.21], [3.53, 15.79, 36.06], [3.52, 13.08, 36.06], [3.53, 8.56, 36.03], [3.52, 3.58, 36.03], [1.44, 1.88, 34.87], [1.44, 10.25, 34.87], [3.52, 4.71, 33.68], [3.53, 7.42, 33.68], [3.53, 11.95, 33.71], [3.53, 0.19, 33.71], [1.44, 15.79, 32.57], [1.43, 13.08, 32.56], [1.44, 8.56, 32.54], [1.43, 3.58, 32.53], [3.53, 1.95, 31.34], [3.53, 10.19, 31.34], [1.44, 4.7, 30.14], [1.43, 7.44, 30.14], [1.44, 11.97, 30.19], [1.44, 0.17, 30.19], [3.53, 15.82, 29.04], [3.53, 13.04, 29.03], [3.52, 8.5, 29.02], [3.53, 3.64, 29.02], [1.43, 2.1, 27.97], [1.43, 10.04, 27.97], [3.5, 11.74, 26.68], [3.51, 0.4, 26.68], [1.41, 15.79, 26.07], [1.4, 13.05, 26.02]], "largest_force_eV_per_A": 0.05}, "notes_on_the_results": {"warnings": ["Alone, the slab of CaIn₂P₂ has states deep in its gap, as a face that isn't fully reconstructed does. Its bare levels, the dipole and the work may therefore be far from a real surface's, and so may the line-up where the crystals hardly bond.", "The calculated cell of AuBr differs in shape from its measured one by over 5%, so the fit and the strains may not be the real crystal's."]}, "run_times": ["structure search with the learned potential PET-MAD and D3 (118 atoms): 104 s on 16 vCPUs (Intel Xeon).", "r²SCAN+rVV10 potentials and edges of a bulk crystal in our DFT code, 2 runs (8 to 10 atoms): 5 to 14 s each on 16 vCPUs (AMD EPYC, Intel Xeon).", "HSE06 band edges of a bulk crystal in our DFT code, 2 runs (8 to 10 atoms): 9 to 13 s each on 16 vCPUs (AMD EPYC, Intel Xeon).", "r²SCAN+rVV10 relaxation of a slab in our DFT code, 3 runs (48 to 118 atoms): 52 to 806 s each on 16 vCPUs (Intel Xeon).", "r²SCAN+rVV10 single point of a slab in our DFT code, 3 runs (48 to 118 atoms): 44 to 332 s each on 16 vCPUs (Intel Xeon)."]}